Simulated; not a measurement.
{"formula": "BaGe4O9", "space_group": "P321", "property": "point defect", "of": {"defect": "interstitial H"}, "method": {"name": "DD-RSH-CAM supercell at one k-point, with the atoms relaxed from where r²SCAN left them after a search in PBEsol, and corrected for its size, with r²SCAN's changes of energy in a larger supercell of 168 atoms", "program": "VASP 6.6.1, with our DFT code for the band gap and the permittivities, and pydefect 0.10.1 for the correction", "known_error": "This sort of defect wasn't checked systematically, but donors' levels deeper than 0.1 eV were 0.4 eV from measured ones on average, and anion vacancies' 0.2 eV; those tests had no larger supercell and no relaxation in the hybrid."}, "notes": ["Charges from +1 to −1 were calculated, in a supercell of 84 atoms whose images lie 9.5 Å apart. There, at one mean-value k-point, away from Γ, VASP relaxed 29 defect structures with PBEsol, and then, with r²SCAN, the best at each charge that the defect held. A relaxation stops, often at its first step in the second functional, once it is predicted to gain under 4 meV more in the first or 8 meV in the second, and that gain is counted. One that runs out of steps may have up to 50 meV left. The size correction (after Kumagai and Oba) uses a static permittivity of 9.8 to 12.0 by axis.", "Only its likeliest places were calculated, so a lower one may have been missed. Only the nearest neighbours are listed, so longer bonds may be left out.", "In our tests on nine oxides of Zn, Cd or main-group metals, DD-RSH-CAM's gap was always wider than the measured one, by 0.7 eV on average. So this gap may be too wide, and levels may lie nearer one edge or both than is given.", "The remaining notes are on the crystal's structure and ground state.", "The gap in r²SCAN is typically 20 to 30% too narrow, by our tests."], "caution": "Some of these results are doubtful; see the notes after them.", "structure": {"cell": {"a": 11.649, "c": 4.755}, "sites": [["Ba", "3e", 0.332, 0, 0], ["Ge", "1a", 0, 0, 0], ["Ge", "2d", "1/3", "2/3", 0.1011], ["Ge", "3f", 0.821, 0, 0.5], ["Ge", "6g", 0.1498, 0.6625, 0.5916], ["O", "3f", 0.5179, 0, 0.5], ["O", "6g", 0.0636, 0.1518, 0.2352], ["O", "6g", 0.1115, 0.7868, 0.6916], ["O", "6g", 0.182, 0.5885, 0.8752], ["O", "6g", 0.2502, 0.5137, 0.3256]], "relaxed_in": "r²SCAN", "starting_structure": "a calculated one from the Materials Project"}, "values": {"host_band_gap_eV": 7.52, "stable_charges": [1, -1], "transition_levels": [{"charges": "+1/-1", "above_valence_band_eV": 5.92, "below_conduction_band_eV": 1.59}]}, "ground_state": {"method": "r²SCAN", "program": "our DFT code", "energy_above_hull_meV_per_atom": 0, "magnetic_order": "none"}, "notes_on_the_results": {"notes": ["The perfect crystal gains by a distortion that a defect or a carrier set off in another calculation, so it is probably unstable at 0 K, and these numbers are for the undistorted form.", "VASP then relaxed the perfect cell and four of the defect's structures in DD-RSH-CAM, on the same lattice. The perfect cell's atoms moved by up to 0.12 Å, which gained 1.71 eV, and the defect's structures were given the same moves beforehand. The valence-band top is the perfect cell's highest level, moved by r²SCAN's step from its k-point to the true top. The gap of 7.52 eV is DD-RSH-CAM's by our DFT code on r²SCAN's structure, plus the 0.24 eV by which relaxing widened it at the cell's k-point. DD-RSH-CAM's share of exact exchange falls from 100% at short range to 31% at long range, which is the inverse of the crystal's electronic permittivity, and is half way between at 0.3 Å.", "With r²SCAN, VASP also relaxed the states that are stable or nearly so in a larger supercell, of 168 atoms whose images lie 12.6 Å apart, and corrected them likewise. That changed their energies by +0.05 eV at +1, +0.03 eV at 0 and +0.03 eV at −1. DD-RSH-CAM wasn't run in that cell, and its energies at those charges are given the same changes.", "As the Fermi level rises through the gap, the defect's charge goes from +1 to −1. (+1/−1) lies 5.92 eV above the valence-band top and 1.59 eV below the conduction-band bottom. It takes more than one electron at once (negative U), and there the charge 0 lies 0.55 eV higher.", "Counting from the valence-band top, the study from r²SCAN's energies, in HSE06's gap of 5.2 eV, has (+1/−1) at 4.19 eV. That puts (+1/−1) 1.01 eV below HSE06's conduction-band bottom.", "At a charge of +1, it has 1 O at 0.95 Å. At a charge of −1, it has 1 O at 0.96 Å, and one O atom has moved 1.4 Å off its site.", "The defect's own relaxation in DD-RSH-CAM gained 0.53 eV at +1, 0.51 eV at 0 and 0.41 eV at −1.", "From H₂ gas at 1000 K and 1 bar, whatever else that would form, H⁺ costs −3.77 eV with the Fermi level at the valence-band top."]}, "run_times": {"this_property": ["Our DFT code, r²SCAN DFPT permittivity and Born charges with their ground state (42 atoms, 20 k-points, further k-points of its own for the field's response): 69 s on 16 vCPUs (AMD EPYC).", "Our DFT code, RPA@r²SCAN dielectric matrix at one q-point with its ground state (42 atoms, 2 k-points, 2,331 empty bands, 100 eV screening cutoff): 1.9 min on 16 vCPUs (AMD EPYC).", "Our DFT code, DD-RSH-CAM single point (42 atoms, 16 k-points): 2.3 min on 16 vCPUs (AMD EPYC).", "Our DFT code, DD-RSH-CAM's screened stand-in single point with band energies (42 atoms, 16 k-points, bands at 3 k-points): 4.9 min on 16 vCPUs (AMD EPYC).", "Our DFT code, r²SCAN single point (42 atoms, 20 k-points): 28 s on 4 vCPUs (Intel Xeon 6975P-C).", "Our DFT code, HSE06 single point with band energies (42 atoms, 16 k-points, bands at 3 k-points): 3.6 min on 16 vCPUs (AMD EPYC).", "Our DFT code, r²SCAN single point with band energies (42 atoms, 45 k-points, bands at 4 k-points): 58 s on 4 vCPUs (Intel Xeon 6975P-C).", "Our DFT code, r²SCAN DFPT Γ-point phonons, permittivity and Born charges with their ground state (42 atoms, 20 k-points, further k-points of its own for the field's response): 2.7 min on 16 vCPUs (AMD EPYC).", "pydefect, finite-size charge corrections, 39 runs: 2 to 4 s each on 4 vCPUs, summing to 1.8 min.", "Its runs, timed or not, include those on the perfect crystal, and the semilocal search for the defect's structures."]}}